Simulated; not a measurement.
{"formula": "PdAu3Bi4", "space_group": "Pmm2", "property": "electric field gradients and quadrupole couplings", "method": {"name": "r²SCAN", "program": "our DFT code", "known_error": "These runs use's own PAW data, which differ from the ground state's."}, "notes": ["Spin–orbit coupling is left out, which can move the gradients at and beside Au and Bi. In our tests it moved some heavy elements' by next to nothing, and Bi's in Bi₂Se₃ by over half."], "caution": "Some of these results are doubtful; see the notes after them.", "values": {"sites": {"Pd": {"Vzz_1e21_V_per_m2": 2.41, "asymmetry": 0.54, "isotope": "105Pd", "quadrupole_coupling_size_MHz": 38.5, "highest_NQR_line_MHz": 11.0}, "Au1": {"Vzz_1e21_V_per_m2": 8.61, "asymmetry": 0.38, "isotope": "197Au", "quadrupole_coupling_size_MHz": 114, "highest_NQR_line_MHz": 58.3}, "Au2": {"Vzz_1e21_V_per_m2": 6.38, "asymmetry": 0.9, "isotope": "197Au", "quadrupole_coupling_size_MHz": 84.4, "highest_NQR_line_MHz": 47.6}, "Au3": {"Vzz_1e21_V_per_m2": 7.04, "asymmetry": 0.0, "isotope": "197Au", "quadrupole_coupling_size_MHz": 93.1, "highest_NQR_line_MHz": 46.6}, "Bi1": {"Vzz_1e21_V_per_m2": -21.3, "asymmetry": 0.35, "Vzz_axis": "along c (towards a neighbouring Pd)", "isotope": "209Bi", "quadrupole_coupling_size_MHz": 217, "highest_NQR_line_MHz": 35.8}, "Bi2": {"Vzz_1e21_V_per_m2": -9.67, "asymmetry": 0.5, "Vzz_axis": "along b", "isotope": "209Bi", "quadrupole_coupling_size_MHz": 98.7, "highest_NQR_line_MHz": 16.1}, "Bi3": {"Vzz_1e21_V_per_m2": -6.67, "asymmetry": 0.78, "Vzz_axis": "along b", "isotope": "209Bi", "quadrupole_coupling_size_MHz": 68.0, "highest_NQR_line_MHz": 10.8}, "Bi4": {"Vzz_1e21_V_per_m2": 21.2, "asymmetry": 0.31, "Vzz_axis": "along c (towards a neighbouring Au)", "isotope": "209Bi", "quadrupole_coupling_size_MHz": 216, "highest_NQR_line_MHz": 35.7}}}, "structure": {"cell": {"a": 4.104, "b": 4.219, "c": 10.928}, "sites": [["Pd", "1a", 0, 0, 0], ["Au", "1b", 0, 0.5, 0.1771], ["Au", "1c", 0.5, 0, 0.491], ["Au", "1d", 0.5, 0.5, 0.6745], ["Bi", "1a", 0, 0, 0.7446], ["Bi", "1b", 0, 0.5, 0.4434], ["Bi", "1c", 0.5, 0, 0.2184], ["Bi", "1d", 0.5, 0.5, 0.9444]], "relaxed_in": "r²SCAN", "starting_structure": "a calculated one from the Alexandria database"}, "ground_state": {"method": "r²SCAN", "program": "our DFT code", "energy_above_hull_meV_per_atom": 36, "magnetic_order": "none"}, "notes_on_the_results": {"notes": ["The gradients are for atoms at rest. Vzz is the tensor's principal value of largest size. A coupling is the size of eQVzz/h, for the isotope's tabulated quadrupole moment Q (Stone, IAEA, INDC(NDS)-0833, 2021, and for Bi arXiv:2503.19488). A site's number counts its element's sites in the structure's order.", "At Bi2, a coarser mesh of k-points changes the gradient by 7%.", "At Bi3, a coarser mesh of k-points changes the gradient by 8%.", "By Löwdin's projections in our DFT code, Bi1's p orbital along the axis of Vzz holds 1.08 electrons, and the two across it 1.05 each on average; Bi2's p orbital along the axis of Vzz holds 1.10 electrons, and the two across it 1.07 each on average; Bi4's p orbital along the axis of Vzz holds 1.00 electrons, and the two across it 1.05 each on average. These counts move charge from anions to cations, so they compare only between sites with like neighbours, and to about 0.03 electron. In our tests an imbalance of under 0.2 electron followed the gradient poorly.", "The gradient at Pd is what is left of large parts that cancel. In our repeats of gradients over 0.3 × 10²¹ V/m² that passed our other checks, our DFT code's and VASP's sizes differed by over a quarter at 3 of 36 sites of Pd.", "The gradient at Au1, Au2 and Au3 is less sure than the known error says. Those of linear gold(I) were 11 to 38% too small, and those of square-planar gold(III) up to 1.9 mm/s off, most of all where the measured one is near zero.", "At Pd, Au1, Au2 and Au3, a coarser mesh of k-points may change the gradient by up to a quarter, or by 0.04 × 10²¹ V/m² where it is small.", "Where the asymmetry is near 1, Vzz's sign and axis say little."]}, "run_times": {"this_property": ["Our DFT code, r²SCAN single point with electric field gradients (8 atoms, 2,100 k-points): 3.2 min on 4 vCPUs (Intel Xeon).", "Our DFT code, r²SCAN single point with electric field gradients on a coarser k-mesh as a check (8 atoms, 968 k-points): 2.4 min on 4 vCPUs (Intel Xeon).", "Our DFT code, r²SCAN single point (8 atoms, 432 k-points): 52 s on 4 vCPUs (AMD EPYC).", "Together these used 26 vCPU-minutes."]}}